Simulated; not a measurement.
{"formula": "ScCo5Ga7", "space_group": "Imm2", "property": "Bader charges", "method": {"name": "r²SCAN, with Bader's analysis of the density", "program": "our DFT code", "known_error": "In our tests on over 100 crystals, our DFT code's and VASP's mean charges of an element differed by 0.01 e in the median, and by about 0.3 e at most, in perchlorates, where our DFT code's match a calculation with all the electrons."}, "notes": ["Sites are numbered by element in the order of the structure's list, and are given only where an element's atoms differ by 0.05 e or more.", "A Bader charge is not an oxidation state: in a salt it's usually smaller, and in an alloy it also counts how the atoms share the space.", "Our own script averages the atoms' charges, and gives any maximum of the density on a bond between two like atoms of a non-metal or metalloid to those atoms.", "Electrons between the atoms, as in an electride, count as an atom's unless the density has a maximum there.", "The remaining notes are on the crystal's structure and ground state.", "r²SCAN puts the magnetic metals Cr, Fe and Co too low in energy beside many of their compounds, so one that has been made can seem unstable, most of all where that element is among its competing phases.", "r²SCAN can give a metal moments that are too large, or that the real one lacks, and can choose the wrong order."], "values": {"mean_charges_e": {"Sc": 1.56, "Co": -0.3, "Ga": -0.01}, "charges_of_unlike_sites_e": {"Ga1": -0.04, "Ga2": 0.0, "Ga3": -0.02, "Ga4": -0.05, "Ga5": 0.05}, "mean_basin_volumes_Å3": {"Sc": 11.2, "Co": 12.7, "Ga": 14.5}}, "structure": {"cell": {"a": 4.891, "b": 8.593, "c": 8.388}, "sites": [["Sc", "2a", 0, 0, 0], ["Co", "2b", 0, 0.5, 0.2728], ["Co", "8e", 0.2448, 0.2567, 0.7523], ["Ga", "2a", 0, 0, 0.3512], ["Ga", "2a", 0, 0, 0.6676], ["Ga", "2b", 0, 0.5, 0.7311], ["Ga", "4d", 0, 0.3068, 0.4922], ["Ga", "4d", 0, 0.3422, 0.0162]], "relaxed_in": "r²SCAN", "starting_structure": "a calculated one from the Alexandria database"}, "ground_state": {"method": "r²SCAN", "program": "our DFT code", "energy_above_hull_meV_per_atom": 44, "magnetic_order": "ferromagnetic"}, "run_times": {"this_property": ["Our DFT code, r²SCAN single point with Bader charges (13 atoms, 500 k-points, spin-polarised): 82 s on 16 vCPUs (AMD EPYC)."]}}